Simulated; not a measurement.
{"formula": "Ba2NiRhIn4", "space_group": "Amm2", "property": "relaxed structure and formation energy", "method": {"name": "r²SCAN", "program": "dft", "known_error": "On alloys and other crystals with few anions or none in our tests, it missed measured formation enthalpies by 0.05 eV per atom and volumes by 1.5% on average. Its competing phases and elements may have used any of our builds. Put on one zero, their energies agreed within 0.13 meV per atom in nine of ten, but about one magnetic run in fifty ended in another state."}, "notes": ["A learned potential took the relaxation's first steps, and DFT finished it. No distortion of lower symmetry was looked for, except any that an order of spins or orbitals brings, so the crystal may be unstable against one.", "The hull is built from a list of measured and predicted phases of these elements, in the same method. Most of those were relaxed by a learned potential and then loosely by DFT, which in a few left the potential's cell as it was.", "In our tests the cohesive energies of 22 transition metals missed by 0.4 eV per atom on average, and a compound carries its elements' errors in proportion.", "The states at the Fermi level are averaged over about 0.1 eV.", "A label such as Ba1 counts that element's sites, in the structure's order.", "Our list of phases has no other structure of this formula, so none was compared."], "structure": {"cell": {"a": 7.897, "b": 4.504, "c": 11.721}, "sites": [["Ba", "2a", 0, 0, 0], ["Ba", "2b", 0.5, 0, 0.0907], ["Ni", "2a", 0, 0, 0.2653], ["Rh", "2b", 0.5, 0, 0.8285], ["In", "4c", 0.1891, 0, 0.7157], ["In", "4c", 0.3025, 0, 0.3716]], "relaxed_in": "r²SCAN", "before_relaxation": {"source": "a calculated one from the Open Quantum Materials Database", "space_group": "Amm2", "cell": {"a": 8.03, "b": 4.54, "c": 11.677}, "sites": [["Ba", "2a", 0, 0, 0], ["Ba", "2b", 0.5, 0, 0.0988], ["Ni", "2a", 0, 0, 0.2697], ["Rh", "2b", 0.5, 0, 0.83], ["In", "4c", 0.1902, 0, 0.7149], ["In", "4c", 0.3023, 0, 0.3802]]}}, "values": {"formation_energy_eV_per_atom": -0.493, "energy_above_hull_meV_per_atom": 48, "cohesive_energy_eV_per_atom": 3.46, "band_gap_eV": 0.0, "states_at_fermi_level_per_eV_per_atom": 0.5, "unenhanced_sommerfeld_coefficient_mJ_per_K2_per_mol_of_atoms": 1.18, "density_g_per_cm3": 7.14, "volume_Å3_per_atom": 26.05, "magnetic_order": "none", "dimensions_of_bonding": 3, "is_polar": true, "nearest_neighbours_Å": {"Ni–In": 2.69, "Rh–In": 2.79, "Ba–Rh": 3.07, "Ba–Ni": 3.11}, "neighbours": {"Ba1": "3 Ni (1 at 3.11 and 2 at 3.55 Å) and 10 In (4 at 3.61, 2 at 3.65 and 4 at 3.70 Å)", "Ba2": "3 Rh (1 at 3.07 and 2 at 3.58 Å) and 10 In (6 at 3.64 and 4 at 3.75 Å)", "Ni": "6 In (2 at 2.69 and 4 at 2.76 Å) and 3 Ba (1 at 3.11 and 2 at 3.55 Å)", "Rh": "6 In at 2.79 Å and 3 Ba (1 at 3.07 and 2 at 3.58 Å)", "In1": "2 Ni at 2.76 Å, 1 Rh at 2.79 Å, 3 In (1 at 2.99 and 2 at 3.04 Å) and 5 Ba (2 at 3.64, 1 at 3.65 and 2 at 3.70 Å)", "In2": "1 Ni at 2.69 Å, 2 Rh at 2.79 Å, 3 In (2 at 3.04 and 1 at 3.12 Å) and 5 Ba (2 at 3.61, 1 at 3.64 and 2 at 3.75 Å)"}, "lowest_mixture_of_other_formulas": [{"formula": "BaRhIn2", "space_group": "Cmcm", "share_of_atoms": 0.5, "formation_energy_eV_per_atom": -0.59, "structure_is_from": "the Materials Project"}, {"formula": "BaIn2", "space_group": "Imma", "share_of_atoms": 0.375, "formation_energy_eV_per_atom": -0.655, "structure_is_from": "the Materials Project"}, {"formula": "Ni", "share_of_atoms": 0.125}], "energy_above_that_mixture_meV_per_atom": 48}, "notes_on_the_results": {"notes": ["The formation energy is relative to bcc Ba, ferromagnetic fcc Ni, fcc Rh and tetragonal In.", "No lower state came from starting with parallel or opposed spins."]}, "run_times": {"relaxation_and_ground_state": ["The learned potential PET-OMat, first guess at the structure, which DFT may not use (8 atoms): 11 s on 4 vCPUs (AMD EPYC).", "r²SCAN single point, 6 runs (8 atoms): from 11 s (162 k-points, light settings) to 37 s (540 k-points) on 4 vCPUs (AMD EPYC), summing to 2.1 min.", "r²SCAN single point, 4 runs (16 atoms, 96 k-points, spin-polarised, light settings): 21 to 26 s each on 16 vCPUs (AMD EPYC), summing to 91 s.", "r²SCAN relaxation, 2 runs (8 atoms): 15 s (240 k-points, 6 steps) and 27 s (540 k-points, 5 steps) on 16 vCPUs (AMD EPYC).", "r²SCAN single point with band energies (8 atoms, 240 k-points, bands at 172 k-points): 22 s on 16 vCPUs (AMD EPYC).", "Together these used 50 vCPU-minutes."]}}